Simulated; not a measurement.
{"formula": "Ti2Mn2Ir2GeSi", "space_group": "P-4m2", "property": "electric field gradients and quadrupole couplings", "method": {"name": "r²SCAN", "program": "dft", "known_error": "These runs use's own PAW data, which differ from the ground state's."}, "notes": ["The gradients are for atoms at rest. Vzz is the tensor's principal value of largest size. A coupling is the size of eQVzz/h, for the isotope's tabulated quadrupole moment Q (Stone, IAEA, INDC(NDS)-0833, 2021). A site's number counts its element's sites in the structure's order.", "Spin–orbit coupling is left out, which can move the gradients at and beside Ir. In our tests it moved some heavy elements' by next to nothing, and Bi's in Bi₂Se₃ by over half.", "The remaining notes are on the crystal's structure and ground state.", "In an intermetallic compound, boride, carbide or silicide of a transition metal, the gap in r²SCAN can be too wide as well as too narrow."], "values": {"sites": {"Ti1": {"Vzz_1e21_V_per_m2": -0.46, "asymmetry": 0.0, "isotope": "49Ti", "quadrupole_coupling_size_MHz": 2.77, "highest_NQR_line_MHz": 0.593}, "Ti2": {"Vzz_1e21_V_per_m2": 0.49, "asymmetry": 0.0, "isotope": "49Ti", "quadrupole_coupling_size_MHz": 2.92, "highest_NQR_line_MHz": 0.626}, "Mn": {"Vzz_1e21_V_per_m2": -0.064, "asymmetry": 0.47, "isotope": "55Mn", "quadrupole_coupling_size_MHz": 0.51, "highest_NQR_line_MHz": 0.147}, "Ir": {"Vzz_1e21_V_per_m2": -2.89, "asymmetry": 0.74, "Vzz_axis": "at right angles to c", "isotope": "191Ir", "quadrupole_coupling_size_MHz": 56.9, "highest_NQR_line_MHz": 31.0}, "Ge": {"Vzz_1e21_V_per_m2": 0.21, "asymmetry": 0.0, "isotope": "73Ge", "quadrupole_coupling_size_MHz": 0.976, "highest_NQR_line_MHz": 0.163}, "Si": {"Vzz_1e21_V_per_m2": -0.057, "asymmetry": 0.0}}}, "structure": {"cell": {"a": 4.188, "c": 5.93}, "sites": [["Ti", "1a", 0, 0, 0], ["Ti", "1c", 0.5, 0.5, 0.5], ["Mn", "2g", 0, 0.5, 0.2525], ["Ir", "2g", 0, 0.5, 0.7441], ["Ge", "1b", 0.5, 0.5, 0], ["Si", "1d", 0, 0, 0.5]], "relaxed_in": "r²SCAN", "starting_structure": "a calculated one from the Open Quantum Materials Database"}, "ground_state": {"method": "r²SCAN", "program": "dft", "energy_above_hull_meV_per_atom": 131, "magnetic_order": "none"}, "notes_on_the_results": {"notes": ["By Löwdin's projections in the DFT code, Ir's d orbitals hold 8.05 electrons, and dxy + dx²−y² − (dxz + dyz)/2 − dz² is +0.01, with z along the axis of Vzz. These counts move charge from anions to cations, so they compare only between sites with like neighbours, and to about 0.03 electron. A positive imbalance makes Vzz more positive, but uneven p orbitals, which aren't counted, often outweigh it.", "The gradient at Ir is less sure than the known error says."]}, "run_times": {"this_property": ["r²SCAN single point with electric field gradients (8 atoms, 392 k-points): 33 s on 4 vCPUs (Intel Xeon).", "r²SCAN single point (8 atoms, 392 k-points): 18 s on 4 vCPUs (AMD EPYC).", "Together these used 3.4 vCPU-minutes."]}}